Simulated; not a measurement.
{"material": "amorphous Si₀.₆Ti₀.₄O₂ on GaN", "family": "amorphous insulators on GaN and silicon carbide", "design": {"channel": "GaN", "host": "Si", "guest": "Ti", "share": 0.4, "nitrogen": 0}, "what": "one periodic stack of amorphous Si₀.₆Ti₀.₄O₂ and GaN(0001), with two interfaces", "formula": "Ga120Ti16H18N120O89Si24", "method": "Quenched from the melt with the learned potential PET-MAD, and partly relaxed in r²SCAN with the channel's inner planes held. The barriers use this stack's line-up, HSE06 edges for the channel, and dielectric-dependent PBE0 edges for the vibrating glass. The channel is two mirrored halves, whose backs are capped with hydrogen and face each other across a gap.", "check_against_measurements": {"summary": "Barriers for holes were compared with 18 photoemission values from three groups, mostly of simple oxides on GaN. A change of insulator within one group's values was 0.63 eV off, against 1.03 eV for predicting no change, but among the metal oxides alone it was hardly better than predicting no change. Barriers for electrons failed the same check (1.6 eV off, no better than no change), and oxynitrides, the interface's own dipole and the other properties are unchecked.", "properties": {"barrier for holes": {"bar": "missed, with an error in a change of 0.63 eV, where 0.5 was allowed and predicting no change gives 1.03", "least_change_taken_as_resolved": "0.65 eV"}}, "failed": {"barrier for electrons": "an error in a change of 1.63 eV, against a bar of 0.50 and 1.60 for predicting no change"}}, "known_limit": "Against 12 measured cases on GaN and SiC, ten of this method's conduction edges were within about 0.8 eV, as often high as low. MgO's was about 3 eV too low, and that of an oxide of Al and Ti 1.5 eV too high. So a change in the barrier for electrons between insulators was no better than predicting none.", "caveats": ["By our own rule, a cell is partly crystallised if its cations' strongest Bragg peak is over half a perfect crystal's. Glassy ones have 0.15 to 0.4 of it, and some lie between.", "The hybrid's gaps of these glasses can miss those of real films by about 2 eV either way. Silica's is 9.9 eV against a measured 8.9 (Afanas'ev and Stesmans, 2000), and MgO's barriers on GaN are 2.3 eV for holes and 0.1 for electrons, against a measured 1.2 and 2.8 (Supardan and colleagues, 2019)."], "against_photoemission": "This very pair wasn't compared. In the check's SiO₂ on GaN, the barrier for holes is within 0.1 eV of the median of 2 series of measurements (whose values span 1.2 eV). This design may miss by another amount.", "quench_ps": 13.8, "partly_crystallised": false, "strongest_bragg_peak_of_the_cations": 0.319, "barriers_ev": {"electrons": 2.255, "holes": 1.655}, "r2scan_gap_at_one_k_point_ev": 2.145, "largest_force_left_ev_angstrom": 0.073, "structure_from_learned_potential": {"lattice_angstrom": [[9.567, 5.524, 0.0], [-9.567, 5.524, 0.0], [0.0, 0.0, 49.198]], "sites_fractional": [["Ga", 0.9985, 0.4938, 0.5744], ["Ga", 0.1631, 0.8311, 0.5658], ["Ga", 0.9911, 0.9953, 0.5694], ["Ga", 0.1626, 0.331, 0.5712], ["Ga", 0.3316, 0.6688, 0.5695], ["Ga", 0.3363, 0.1727, 0.5664], ["Ga", 0.4955, 0.5016, 0.571], ["Ga", 0.6708, 0.8559, 0.573], ["Ga", 0.4967, 0.0027, 0.5705], ["Ga", 0.6639, 0.3389, 0.5697], ["Ga", 0.8328, 0.6663, 0.5695], ["Ga", 0.8272, 0.1725, 0.5739], ["N", 0.1634, 0.6636, 0.5564], ["N", 0.3321, 0.0019, 0.5561], ["N", 0.1617, 0.1624, 0.5575], ["N", 0.3296, 0.5002, 0.5577], ["N", 0.4994, 0.8367, 0.5575], ["N", 0.4999, 0.3415, 0.5555], ["N", 0.6657, 0.6753, 0.5603], ["N", 0.8347, 0.0112, 0.5568], ["N", 0.6619, 0.1709, 0.558], ["N", 0.8372, 0.5023, 0.5581], ["N", 0.9955, 0.8316, 0.5561], ["N", 0.0008, 0.334, 0.5577], ["Ga", 0.1656, 0.6643, 0.5174], ["Ga", 0.3343, 0.0003, 0.5167], ["Ga", 0.165, 0.1663, 0.5175], ["Ga", 0.3323, 0.4995, 0.5179], ["Ga", 0.5004, 0.8338, 0.5179], ["Ga", 0.501, 0.3353, 0.5166], ["Ga", 0.6662, 0.6684, 0.5187], ["Ga", 0.8329, 0.0021, 0.5178], ["Ga", 0.6671, 0.1672, 0.5182], ["Ga", 0.8355, 0.5004, 0.5181], ["Ga", 0.9989, 0.8332, 0.5167], ["Ga", 0.9999, 0.3335, 0.5185], ["N", 0.0, 0.5, 0.5045], ["N", 0.1667, 0.8333, 0.5045], ["N", 0.0, 0.0, 0.5045], ["N", 0.1667, 0.3333, 0.5045], ["N", 0.3333, 0.6667, 0.5045], ["N", 0.3333, 0.1667, 0.5045], ["N", 0.5, 0.5, 0.5045], ["N", 0.6667, 0.8333, 0.5045], ["N", 0.5, 0.0, 0.5045], ["N", 0.6667, 0.3333, 0.5045], ["N", 0.8333, 0.6667, 0.5045], ["N", 0.8333, 0.1667, 0.5045], ["Ga", 0.0, 0.5, 0.4647], ["Ga", 0.1667, 0.8333, 0.4647], ["Ga", 0.0, 0.0, 0.4647], ["Ga", 0.1667, 0.3333, 0.4647], ["Ga", 0.3333, 0.6667, 0.4647], ["Ga", 0.3333, 0.1667, 0.4647], ["Ga", 0.5, 0.5, 0.4647], ["Ga", 0.6667, 0.8333, 0.4647], ["Ga", 0.5, 0.0, 0.4647], ["Ga", 0.6667, 0.3333, 0.4647], ["Ga", 0.8333, 0.6667, 0.4647], ["Ga", 0.8333, 0.1667, 0.4647], ["N", 0.1667, 0.6667, 0.4517], ["N", 0.3333, 1.0, 0.4517], ["N", 0.1667, 0.1667, 0.4517], ["N", 0.3333, 0.5, 0.4517], ["N", 0.5, 0.8333, 0.4517], ["N", 0.5, 0.3333, 0.4517], ["N", 0.6667, 0.6667, 0.4517], ["N", 0.8333, 1.0, 0.4517], ["N", 0.6667, 0.1667, 0.4517], ["N", 0.8333, 0.5, 0.4517], ["N", 0.0, 0.8333, 0.4517], ["N", 1.0, 0.3333, 0.4517], ["Ga", 0.1667, 0.6667, 0.4119], ["Ga", 0.3333, 1.0, 0.4119], ["Ga", 0.1667, 0.1667, 0.4119], ["Ga", 0.3333, 0.5, 0.4119], ["Ga", 0.5, 0.8333, 0.4119], ["Ga", 0.5, 0.3333, 0.4119], ["Ga", 0.6667, 0.6667, 0.4119], ["Ga", 0.8333, 1.0, 0.4119], ["Ga", 0.6667, 0.1667, 0.4119], ["Ga", 0.8333, 0.5, 0.4119], ["Ga", 0.0, 0.8333, 0.4119], ["Ga", 1.0, 0.3333, 0.4119], ["N", 0.0, 0.5, 0.3989], ["N", 0.1667, 0.8333, 0.3989], ["N", 0.0, 0.0, 0.3989], ["N", 0.1667, 0.3333, 0.3989], ["N", 0.3333, 0.6667, 0.3989], ["N", 0.3333, 0.1667, 0.3989], ["N", 0.5, 0.5, 0.3989], ["N", 0.6667, 0.8333, 0.3989], ["N", 0.5, 0.0, 0.3989], ["N", 0.6667, 0.3333, 0.3989], ["N", 0.8333, 0.6667, 0.3989], ["N", 0.8333, 0.1667, 0.3989], ["Ga", 0.0, 0.5, 0.3591], ["Ga", 0.1667, 0.8333, 0.3591], ["Ga", 0.0, 0.0, 0.3591], ["Ga", 0.1667, 0.3333, 0.3591], ["Ga", 0.3333, 0.6667, 0.3591], ["Ga", 0.3333, 0.1667, 0.3591], ["Ga", 0.5, 0.5, 0.3591], ["Ga", 0.6667, 0.8333, 0.3591], ["Ga", 0.5, 0.0, 0.3591], ["Ga", 0.6667, 0.3333, 0.3591], ["Ga", 0.8333, 0.6667, 0.3591], ["Ga", 0.8333, 0.1667, 0.3591], ["N", 0.1667, 0.6667, 0.3461], ["N", 0.3333, 1.0, 0.3461], ["N", 0.1667, 0.1667, 0.3461], ["N", 0.3333, 0.5, 0.3461], ["N", 0.5, 0.8333, 0.3461], ["N", 0.5, 0.3333, 0.3461], ["N", 0.6667, 0.6667, 0.3461], ["N", 0.8333, 1.0, 0.3461], ["N", 0.6667, 0.1667, 0.3461], ["N", 0.8333, 0.5, 0.3461], ["N", 0.0, 0.8333, 0.3461], ["N", 1.0, 0.3333, 0.3461], ["H", 0.3333, 1.0, 0.3254], ["H", 0.1667, 0.1667, 0.3254], ["H", 0.3333, 0.5, 0.3254], ["H", 0.5, 0.8333, 0.3254], ["H", 0.6667, 0.6667, 0.3254], ["H", 0.6667, 0.1667, 0.3254], ["H", 0.8333, 0.5, 0.3254], ["H", 0.0, 0.8333, 0.3254], ["H", 1.0, 0.3333, 0.3254], ["Ga", 0.0007, 0.5007, 0.0027], ["Ga", 0.174, 0.8342, 0.9991], ["Ga", 0.0087, 0.0054, 0.998], ["Ga", 0.1682, 0.3376, 0.9971], ["Ga", 0.3341, 0.6661, 0.0064], ["Ga", 0.3351, 0.1714, 0.0001], ["Ga", 0.5048, 0.5019, 1.0], ["Ga", 0.6726, 0.836, 0.0006], ["Ga", 0.4978, 0.0014, 0.0061], ["Ga", 0.6671, 0.3317, 0.9997], ["Ga", 0.8321, 0.6619, 0.0005], ["Ga", 0.8355, 0.1665, 0.999], ["N", 0.1711, 0.6696, 0.0149], ["N", 0.3338, 0.0043, 0.0145], ["N", 0.1691, 0.1738, 0.0129], ["N", 0.3369, 0.5006, 0.0128], ["N", 0.5017, 0.8349, 0.0134], ["N", 0.5029, 0.3351, 0.0131], ["N", 0.6708, 0.6692, 0.0135], ["N", 0.8403, 0.0022, 0.0125], ["N", 0.6681, 0.1649, 0.0134], ["N", 0.8309, 0.4973, 0.0142], ["N", 0.003, 0.8316, 0.0108], ["N", 0.0016, 0.3337, 0.0127], ["Ga", 0.1662, 0.6675, 0.0541], ["Ga", 0.332, 0.0008, 0.0537], ["Ga", 0.1666, 0.1678, 0.0522], ["Ga", 0.3332, 0.4974, 0.0531], ["Ga", 0.5014, 0.8337, 0.0541], ["Ga", 0.5004, 0.3332, 0.0525], ["Ga", 0.6674, 0.6666, 0.0529], ["Ga", 0.8355, 0.001, 0.0522], ["Ga", 0.6688, 0.1684, 0.0533], ["Ga", 0.8323, 0.4996, 0.0532], ["Ga", 0.0003, 0.8335, 0.0518], ["Ga", 0.0008, 0.3329, 0.0524], ["N", 0.0, 0.5, 0.0658], ["N", 0.1667, 0.8333, 0.0658], ["N", 0.0, 0.0, 0.0658], ["N", 0.1667, 0.3333, 0.0658], ["N", 0.3333, 0.6667, 0.0658], ["N", 0.3333, 0.1667, 0.0658], ["N", 0.5, 0.5, 0.0658], ["N", 0.6667, 0.8333, 0.0658], ["N", 0.5, 0.0, 0.0658], ["N", 0.6667, 0.3333, 0.0658], ["N", 0.8333, 0.6667, 0.0658], ["N", 0.8333, 0.1667, 0.0658], ["Ga", 0.0, 0.5, 0.1056], ["Ga", 0.1667, 0.8333, 0.1056], ["Ga", 0.0, 0.0, 0.1056], ["Ga", 0.1667, 0.3333, 0.1056], ["Ga", 0.3333, 0.6667, 0.1056], ["Ga", 0.3333, 0.1667, 0.1056], ["Ga", 0.5, 0.5, 0.1056], ["Ga", 0.6667, 0.8333, 0.1056], ["Ga", 0.5, 0.0, 0.1056], ["Ga", 0.6667, 0.3333, 0.1056], ["Ga", 0.8333, 0.6667, 0.1056], ["Ga", 0.8333, 0.1667, 0.1056], ["N", 0.1667, 0.6667, 0.1186], ["N", 0.3333, 1.0, 0.1186], ["N", 0.1667, 0.1667, 0.1186], ["N", 0.3333, 0.5, 0.1186], ["N", 0.5, 0.8333, 0.1186], ["N", 0.5, 0.3333, 0.1186], ["N", 0.6667, 0.6667, 0.1186], ["N", 0.8333, 1.0, 0.1186], ["N", 0.6667, 0.1667, 0.1186], ["N", 0.8333, 0.5, 0.1186], ["N", 0.0, 0.8333, 0.1186], ["N", 1.0, 0.3333, 0.1186], ["Ga", 0.1667, 0.6667, 0.1584], ["Ga", 0.3333, 1.0, 0.1584], ["Ga", 0.1667, 0.1667, 0.1584], ["Ga", 0.3333, 0.5, 0.1584], ["Ga", 0.5, 0.8333, 0.1584], ["Ga", 0.5, 0.3333, 0.1584], ["Ga", 0.6667, 0.6667, 0.1584], ["Ga", 0.8333, 1.0, 0.1584], ["Ga", 0.6667, 0.1667, 0.1584], ["Ga", 0.8333, 0.5, 0.1584], ["Ga", 0.0, 0.8333, 0.1584], ["Ga", 1.0, 0.3333, 0.1584], ["N", 0.0, 0.5, 0.1714], ["N", 0.1667, 0.8333, 0.1714], ["N", 0.0, 0.0, 0.1714], ["N", 0.1667, 0.3333, 0.1714], ["N", 0.3333, 0.6667, 0.1714], ["N", 0.3333, 0.1667, 0.1714], ["N", 0.5, 0.5, 0.1714], ["N", 0.6667, 0.8333, 0.1714], ["N", 0.5, 0.0, 0.1714], ["N", 0.6667, 0.3333, 0.1714], ["N", 0.8333, 0.6667, 0.1714], ["N", 0.8333, 0.1667, 0.1714], ["Ga", 0.0, 0.5, 0.2112], ["Ga", 0.1667, 0.8333, 0.2112], ["Ga", 0.0, 0.0, 0.2112], ["Ga", 0.1667, 0.3333, 0.2112], ["Ga", 0.3333, 0.6667, 0.2112], ["Ga", 0.3333, 0.1667, 0.2112], ["Ga", 0.5, 0.5, 0.2112], ["Ga", 0.6667, 0.8333, 0.2112], ["Ga", 0.5, 0.0, 0.2112], ["Ga", 0.6667, 0.3333, 0.2112], ["Ga", 0.8333, 0.6667, 0.2112], ["Ga", 0.8333, 0.1667, 0.2112], ["N", 0.1667, 0.6667, 0.2242], ["N", 0.3333, 1.0, 0.2242], ["N", 0.1667, 0.1667, 0.2242], ["N", 0.3333, 0.5, 0.2242], ["N", 0.5, 0.8333, 0.2242], ["N", 0.5, 0.3333, 0.2242], ["N", 0.6667, 0.6667, 0.2242], ["N", 0.8333, 1.0, 0.2242], ["N", 0.6667, 0.1667, 0.2242], ["N", 0.8333, 0.5, 0.2242], ["N", 0.0, 0.8333, 0.2242], ["N", 1.0, 0.3333, 0.2242], ["H", 0.3333, 1.0, 0.2449], ["H", 0.1667, 0.1667, 0.2449], ["H", 0.3333, 0.5, 0.2449], ["H", 0.5, 0.8333, 0.2449], ["H", 0.6667, 0.6667, 0.2449], ["H", 0.6667, 0.1667, 0.2449], ["H", 0.8333, 0.5, 0.2449], ["H", 0.0, 0.8333, 0.2449], ["H", 1.0, 0.3333, 0.2449], ["O", 0.3878, 0.2053, 0.7156], ["O", 0.4576, 0.4925, 0.8011], ["O", 0.689, 0.9949, 0.6012], ["O", 0.782, 0.9813, 0.921], ["Si", 0.4299, 0.8316, 0.8984], ["O", 0.6336, 0.5305, 0.6474], ["O", 0.0776, 0.7341, 0.8831], ["O", 0.2252, 0.6739, 0.6622], ["O", 0.6585, 0.7435, 0.6212], ["O", 0.5177, 0.9809, 0.8836], ["O", 0.2318, 0.0301, 0.8633], ["Ti", 0.5178, 0.1528, 0.7129], ["Si", 0.2846, 0.5338, 0.8781], ["O", 0.6893, 0.7013, 0.925], ["Si", 0.8847, 0.0956, 0.7122], ["O", 0.13, 0.9093, 0.6884], ["Si", 0.6478, 0.5621, 0.9422], ["Ti", 0.2067, 0.7142, 0.624], ["O", 0.435, 0.9732, 0.6971], ["Si", 0.1936, 0.1049, 0.9441], ["O", 0.7551, 0.0681, 0.6917], ["Si", 0.5372, 0.5899, 0.6329], ["O", 0.9613, 0.74, 0.7926], ["O", 0.8208, 0.119, 0.8664], ["Si", 0.2062, 0.8549, 0.935], ["O", 0.6912, 0.1679, 0.6402], ["O", 0.5031, 0.5098, 0.7073], ["O", 0.5553, 0.907, 0.6513], ["O", 0.6199, 0.4296, 0.9235], ["O", 0.1267, 0.721, 0.8278], ["O", 0.6467, 0.3869, 0.6043], ["O", 0.5181, 0.8002, 0.9204], ["O", 0.9135, 0.9238, 0.6032], ["O", 0.9537, 0.9647, 0.8836], ["O", 0.2037, 0.9927, 0.9233], ["O", 0.6943, 0.213, 0.9163], ["O", 0.1639, 0.3039, 0.6083], ["Si", 0.6649, 0.8322, 0.9327], ["Ti", 0.6466, 0.088, 0.8576], ["O", 0.8644, 0.4702, 0.9258], ["O", 0.3662, 0.2382, 0.8286], ["Ti", 0.9431, 0.85, 0.6892], ["O", 0.5923, 0.9568, 0.8317], ["O", 0.3998, 0.6999, 0.6988], ["Si", 0.7395, 0.4151, 0.8357], ["O", 0.2874, 0.9047, 0.6495], ["O", 0.6103, 0.7559, 0.8034], ["O", 0.1771, 0.0771, 0.6372], ["Ti", 0.0599, 0.6086, 0.858], ["Ti", 0.0688, 0.895, 0.8772], ["O", 0.3641, 0.3221, 0.66], ["O", 0.2009, 0.2243, 0.9245], ["O", 0.5267, 0.5223, 0.9637], ["O", 0.0138, 0.2425, 0.7038], ["O", 0.1846, 0.3882, 0.9616], ["Ti", 0.5347, 0.6782, 0.7193], ["Si", 0.6742, 0.9204, 0.8085], ["Si", 0.732, 0.4966, 0.6272], ["Si", 0.1664, 0.3493, 0.9293], ["Si", 0.6659, 0.026, 0.7495], ["Ti", 0.5934, 0.906, 0.6881], ["O", 0.8243, 0.4467, 0.6436], ["O", 0.0066, 0.2896, 0.919], ["O", 0.6069, 0.3008, 0.6902], ["Si", 0.0639, 0.8193, 0.8176], ["O", 0.1548, 0.7224, 0.7158], ["O", 0.329, 0.1691, 0.9638], ["O", 0.0388, 0.7456, 0.9341], ["Si", 0.6007, 0.0155, 0.626], ["O", 0.4695, 0.0133, 0.6089], ["O", 0.6284, 0.4675, 0.8426], ["O", 0.3653, 0.1908, 0.6041], ["O", 0.5143, 0.642, 0.7553], ["Si", 0.3148, 0.602, 0.673], ["Si", 0.8287, 0.7996, 0.6235], ["Si", 0.8401, 0.5867, 0.7823], ["O", 0.8988, 0.552, 0.7548], ["O", 0.3717, 0.704, 0.877], ["Ti", 0.9256, 0.0432, 0.8528], ["O", 0.4296, 0.602, 0.6529], ["Ti", 0.2774, 0.2625, 0.6266], ["O", 0.9658, 0.4519, 0.7008], ["O", 0.2584, 0.865, 0.9661], ["O", 0.831, 0.6557, 0.6112], ["O", 0.4525, 0.4834, 0.6085], ["Ti", 0.9719, 0.5947, 0.7204], ["O", 0.8325, 0.1014, 0.7425], ["O", 0.8294, 0.1693, 0.9626], ["O", 0.1681, 0.848, 0.6037], ["O", 0.0498, 0.0243, 0.9619], ["O", 0.1797, 0.9819, 0.811], ["O", 0.134, 0.4965, 0.8656], ["O", 0.957, 0.3172, 0.6553], ["O", 0.6652, 0.7891, 0.693], ["Ti", 0.2502, 0.8444, 0.6873], ["O", 0.6719, 0.3128, 0.9637], ["Ti", 0.4518, 0.4231, 0.8345], ["O", 0.7053, 0.604, 0.7768], ["Si", 0.8386, 0.3102, 0.6349], ["O", 0.8033, 0.612, 0.9612], ["O", 0.7961, 0.4624, 0.8045], ["Si", 0.0296, 0.368, 0.6848], ["O", 0.0592, 0.5724, 0.6093], ["O", 0.1987, 0.4479, 0.6813], ["O", 0.6071, 0.1327, 0.7426], ["O", 0.8856, 0.6827, 0.7055], ["O", 0.5824, 0.8883, 0.7303], ["Si", 0.5735, 0.6241, 0.784], ["Si", 0.2203, 0.1006, 0.8347], ["O", 0.8832, 0.8261, 0.654], ["Ti", 0.4688, 0.3504, 0.6902], ["O", 0.0223, 0.5673, 0.9689], ["Si", 0.9373, 0.5962, 0.9466], ["O", 0.3411, 0.7068, 0.6066], ["O", 0.8285, 0.9745, 0.8211], ["O", 0.1026, 0.1472, 0.8399], ["O", 0.6674, 0.2494, 0.8424], ["O", 0.3021, 0.8227, 0.9159], ["O", 0.3658, 0.4735, 0.8601], ["O", 0.6581, 0.9928, 0.7814], ["O", 0.8749, 0.4958, 0.8551], ["O", 0.9321, 0.9796, 0.7097], ["Si", 0.7026, 0.3453, 0.9317], ["O", 0.9796, 0.8358, 0.8436], ["Ti", 0.281, 0.0092, 0.6226], ["Ti", 0.8287, 0.1616, 0.9268], ["O", 0.8691, 0.3056, 0.6027], ["O", 0.2674, 0.4794, 0.9096], ["O", 0.6542, 0.8387, 0.9651]]}, "structure_after_r2scan": {"lattice_angstrom": [[9.567, 5.524, 0.0], [-9.567, 5.524, 0.0], [0.0, 0.0, 49.198]], "sites_fractional": [["Ga", 0.0006, 0.4953, 0.5719], ["Ga", 0.1636, 0.8284, 0.5657], ["Ga", 0.9879, 0.9881, 0.5698], ["Ga", 0.1619, 0.326, 0.5716], ["Ga", 0.3313, 0.6646, 0.569], ["Ga", 0.3345, 0.1667, 0.5671], ["Ga", 0.4945, 0.4968, 0.5712], ["Ga", 0.6694, 0.8501, 0.5729], ["Ga", 0.4961, 0.9973, 0.571], ["Ga", 0.6628, 0.3327, 0.5694], ["Ga", 0.8318, 0.6619, 0.57], ["Ga", 0.8293, 0.1699, 0.573], ["N", 0.1648, 0.6623, 0.5558], ["N", 0.3325, 0.9983, 0.5561], ["N", 0.1598, 0.1568, 0.5578], ["N", 0.3287, 0.4954, 0.5578], ["N", 0.4979, 0.8325, 0.5572], ["N", 0.4981, 0.3361, 0.5559], ["N", 0.665, 0.6712, 0.5604], ["N", 0.8341, 0.0078, 0.557], ["N", 0.6614, 0.165, 0.558], ["N", 0.8347, 0.4983, 0.5577], ["N", 0.9949, 0.8267, 0.5561], ["N", 0.0016, 0.3325, 0.5575], ["Ga", 0.1662, 0.6647, 0.5169], ["Ga", 0.3346, 0.0002, 0.5168], ["Ga", 0.1649, 0.1655, 0.5178], ["Ga", 0.3322, 0.4988, 0.518], ["Ga", 0.5001, 0.8335, 0.5178], ["Ga", 0.5004, 0.3346, 0.5169], ["Ga", 0.666, 0.6679, 0.5188], ["Ga", 0.8331, 0.0018, 0.5179], ["Ga", 0.6665, 0.1662, 0.5182], ["Ga", 0.8346, 0.5, 0.5178], ["Ga", 0.9988, 0.8327, 0.5168], ["Ga", 0.0004, 0.3333, 0.5182], ["N", 0.0, 0.5, 0.5045], ["N", 0.1667, 0.8333, 0.5045], ["N", 0.0, 0.0, 0.5045], ["N", 0.1667, 0.3333, 0.5045], ["N", 0.3333, 0.6667, 0.5045], ["N", 0.3333, 0.1667, 0.5045], ["N", 0.5, 0.5, 0.5045], ["N", 0.6667, 0.8333, 0.5045], ["N", 0.5, 0.0, 0.5045], ["N", 0.6667, 0.3333, 0.5045], ["N", 0.8333, 0.6667, 0.5045], ["N", 0.8333, 0.1667, 0.5045], ["Ga", 0.0, 0.5, 0.4647], ["Ga", 0.1667, 0.8333, 0.4647], ["Ga", 0.0, 0.0, 0.4647], ["Ga", 0.1667, 0.3333, 0.4647], ["Ga", 0.3333, 0.6667, 0.4647], ["Ga", 0.3333, 0.1667, 0.4647], ["Ga", 0.5, 0.5, 0.4647], ["Ga", 0.6667, 0.8333, 0.4647], ["Ga", 0.5, 0.0, 0.4647], ["Ga", 0.6667, 0.3333, 0.4647], ["Ga", 0.8333, 0.6667, 0.4647], ["Ga", 0.8333, 0.1667, 0.4647], ["N", 0.1667, 0.6667, 0.4517], ["N", 0.3333, 1.0, 0.4517], ["N", 0.1667, 0.1667, 0.4517], ["N", 0.3333, 0.5, 0.4517], ["N", 0.5, 0.8333, 0.4517], ["N", 0.5, 0.3333, 0.4517], ["N", 0.6667, 0.6667, 0.4517], ["N", 0.8333, 1.0, 0.4517], ["N", 0.6667, 0.1667, 0.4517], ["N", 0.8333, 0.5, 0.4517], ["N", 0.0, 0.8333, 0.4517], ["N", 1.0, 0.3333, 0.4517], ["Ga", 0.1667, 0.6667, 0.4119], ["Ga", 0.3333, 1.0, 0.4119], ["Ga", 0.1667, 0.1667, 0.4119], ["Ga", 0.3333, 0.5, 0.4119], ["Ga", 0.5, 0.8333, 0.4119], ["Ga", 0.5, 0.3333, 0.4119], ["Ga", 0.6667, 0.6667, 0.4119], ["Ga", 0.8333, 1.0, 0.4119], ["Ga", 0.6667, 0.1667, 0.4119], ["Ga", 0.8333, 0.5, 0.4119], ["Ga", 0.0, 0.8333, 0.4119], ["Ga", 1.0, 0.3333, 0.4119], ["N", 0.0, 0.5, 0.3989], ["N", 0.1667, 0.8333, 0.3989], ["N", 0.0, 0.0, 0.3989], ["N", 0.1667, 0.3333, 0.3989], ["N", 0.3333, 0.6667, 0.3989], ["N", 0.3333, 0.1667, 0.3989], ["N", 0.5, 0.5, 0.3989], ["N", 0.6667, 0.8333, 0.3989], ["N", 0.5, 0.0, 0.3989], ["N", 0.6667, 0.3333, 0.3989], ["N", 0.8333, 0.6667, 0.3989], ["N", 0.8333, 0.1667, 0.3989], ["Ga", 0.0, 0.5, 0.3591], ["Ga", 0.1667, 0.8333, 0.3591], ["Ga", 0.0, 0.0, 0.3591], ["Ga", 0.1667, 0.3333, 0.3591], ["Ga", 0.3333, 0.6667, 0.3591], ["Ga", 0.3333, 0.1667, 0.3591], ["Ga", 0.5, 0.5, 0.3591], ["Ga", 0.6667, 0.8333, 0.3591], ["Ga", 0.5, 0.0, 0.3591], ["Ga", 0.6667, 0.3333, 0.3591], ["Ga", 0.8333, 0.6667, 0.3591], ["Ga", 0.8333, 0.1667, 0.3591], ["N", 0.1667, 0.6667, 0.3461], ["N", 0.3333, 1.0, 0.3461], ["N", 0.1667, 0.1667, 0.3461], ["N", 0.3333, 0.5, 0.3461], ["N", 0.5, 0.8333, 0.3461], ["N", 0.5, 0.3333, 0.3461], ["N", 0.6667, 0.6667, 0.3461], ["N", 0.8333, 1.0, 0.3461], ["N", 0.6667, 0.1667, 0.3461], ["N", 0.8333, 0.5, 0.3461], ["N", 0.0, 0.8333, 0.3461], ["N", 1.0, 0.3333, 0.3461], ["H", 0.3333, 1.0, 0.3254], ["H", 0.1667, 0.1667, 0.3254], ["H", 0.3333, 0.5, 0.3254], ["H", 0.5, 0.8333, 0.3254], ["H", 0.6667, 0.6667, 0.3254], ["H", 0.6667, 0.1667, 0.3254], ["H", 0.8333, 0.5, 0.3254], ["H", 0.0, 0.8333, 0.3254], ["H", 1.0, 0.3333, 0.3254], ["Ga", 0.9993, 0.5027, 0.0017], ["Ga", 0.1717, 0.831, 0.9982], ["Ga", 0.008, 0.0034, 0.9979], ["Ga", 0.1665, 0.3362, 0.9973], ["Ga", 0.3333, 0.6657, 0.0051], ["Ga", 0.3342, 0.1726, 0.0004], ["Ga", 0.5037, 0.5015, 0.9997], ["Ga", 0.6744, 0.8365, 0.0003], ["Ga", 0.4963, 0.0014, 0.0049], ["Ga", 0.6659, 0.3318, 0.0001], ["Ga", 0.8305, 0.6624, 0.9999], ["Ga", 0.8343, 0.1659, 0.9989], ["N", 0.1709, 0.6685, 0.0147], ["N", 0.3318, 0.0029, 0.0138], ["N", 0.1671, 0.173, 0.0131], ["N", 0.3356, 0.5002, 0.0126], ["N", 0.5024, 0.835, 0.0122], ["N", 0.5026, 0.336, 0.0134], ["N", 0.6696, 0.6686, 0.0136], ["N", 0.8411, 0.0033, 0.0127], ["N", 0.6667, 0.1644, 0.0133], ["N", 0.8299, 0.4982, 0.014], ["N", 0.0021, 0.8299, 0.0109], ["N", 0.9999, 0.3354, 0.0122], ["Ga", 0.1662, 0.6673, 0.0537], ["Ga", 0.3317, 0.0007, 0.0532], ["Ga", 0.166, 0.1676, 0.0522], ["Ga", 0.3331, 0.4976, 0.0528], ["Ga", 0.5015, 0.8337, 0.0536], ["Ga", 0.5004, 0.3336, 0.0526], ["Ga", 0.6674, 0.6664, 0.0527], ["Ga", 0.8359, 0.0014, 0.0521], ["Ga", 0.6684, 0.168, 0.0531], ["Ga", 0.8323, 0.5, 0.053], ["Ga", 0.0, 0.833, 0.0515], ["Ga", 0.0005, 0.3333, 0.052], ["N", 0.0, 0.5, 0.0658], ["N", 0.1667, 0.8333, 0.0658], ["N", 0.0, 0.0, 0.0658], ["N", 0.1667, 0.3333, 0.0658], ["N", 0.3333, 0.6667, 0.0658], ["N", 0.3333, 0.1667, 0.0658], ["N", 0.5, 0.5, 0.0658], ["N", 0.6667, 0.8333, 0.0658], ["N", 0.5, 0.0, 0.0658], ["N", 0.6667, 0.3333, 0.0658], ["N", 0.8333, 0.6667, 0.0658], ["N", 0.8333, 0.1667, 0.0658], ["Ga", 0.0, 0.5, 0.1056], ["Ga", 0.1667, 0.8333, 0.1056], ["Ga", 0.0, 0.0, 0.1056], ["Ga", 0.1667, 0.3333, 0.1056], ["Ga", 0.3333, 0.6667, 0.1056], ["Ga", 0.3333, 0.1667, 0.1056], ["Ga", 0.5, 0.5, 0.1056], ["Ga", 0.6667, 0.8333, 0.1056], ["Ga", 0.5, 0.0, 0.1056], ["Ga", 0.6667, 0.3333, 0.1056], ["Ga", 0.8333, 0.6667, 0.1056], ["Ga", 0.8333, 0.1667, 0.1056], ["N", 0.1667, 0.6667, 0.1186], ["N", 0.3333, 1.0, 0.1186], ["N", 0.1667, 0.1667, 0.1186], ["N", 0.3333, 0.5, 0.1186], ["N", 0.5, 0.8333, 0.1186], ["N", 0.5, 0.3333, 0.1186], ["N", 0.6667, 0.6667, 0.1186], ["N", 0.8333, 1.0, 0.1186], ["N", 0.6667, 0.1667, 0.1186], ["N", 0.8333, 0.5, 0.1186], ["N", 0.0, 0.8333, 0.1186], ["N", 1.0, 0.3333, 0.1186], ["Ga", 0.1667, 0.6667, 0.1584], ["Ga", 0.3333, 1.0, 0.1584], ["Ga", 0.1667, 0.1667, 0.1584], ["Ga", 0.3333, 0.5, 0.1584], ["Ga", 0.5, 0.8333, 0.1584], ["Ga", 0.5, 0.3333, 0.1584], ["Ga", 0.6667, 0.6667, 0.1584], ["Ga", 0.8333, 1.0, 0.1584], ["Ga", 0.6667, 0.1667, 0.1584], ["Ga", 0.8333, 0.5, 0.1584], ["Ga", 0.0, 0.8333, 0.1584], ["Ga", 1.0, 0.3333, 0.1584], ["N", 0.0, 0.5, 0.1714], ["N", 0.1667, 0.8333, 0.1714], ["N", 0.0, 0.0, 0.1714], ["N", 0.1667, 0.3333, 0.1714], ["N", 0.3333, 0.6667, 0.1714], ["N", 0.3333, 0.1667, 0.1714], ["N", 0.5, 0.5, 0.1714], ["N", 0.6667, 0.8333, 0.1714], ["N", 0.5, 0.0, 0.1714], ["N", 0.6667, 0.3333, 0.1714], ["N", 0.8333, 0.6667, 0.1714], ["N", 0.8333, 0.1667, 0.1714], ["Ga", 0.0, 0.5, 0.2112], ["Ga", 0.1667, 0.8333, 0.2112], ["Ga", 0.0, 0.0, 0.2112], ["Ga", 0.1667, 0.3333, 0.2112], ["Ga", 0.3333, 0.6667, 0.2112], ["Ga", 0.3333, 0.1667, 0.2112], ["Ga", 0.5, 0.5, 0.2112], ["Ga", 0.6667, 0.8333, 0.2112], ["Ga", 0.5, 0.0, 0.2112], ["Ga", 0.6667, 0.3333, 0.2112], ["Ga", 0.8333, 0.6667, 0.2112], ["Ga", 0.8333, 0.1667, 0.2112], ["N", 0.1667, 0.6667, 0.2242], ["N", 0.3333, 1.0, 0.2242], ["N", 0.1667, 0.1667, 0.2242], ["N", 0.3333, 0.5, 0.2242], ["N", 0.5, 0.8333, 0.2242], ["N", 0.5, 0.3333, 0.2242], ["N", 0.6667, 0.6667, 0.2242], ["N", 0.8333, 1.0, 0.2242], ["N", 0.6667, 0.1667, 0.2242], ["N", 0.8333, 0.5, 0.2242], ["N", 0.0, 0.8333, 0.2242], ["N", 1.0, 0.3333, 0.2242], ["H", 0.3333, 1.0, 0.2449], ["H", 0.1667, 0.1667, 0.2449], ["H", 0.3333, 0.5, 0.2449], ["H", 0.5, 0.8333, 0.2449], ["H", 0.6667, 0.6667, 0.2449], ["H", 0.6667, 0.1667, 0.2449], ["H", 0.8333, 0.5, 0.2449], ["H", 0.0, 0.8333, 0.2449], ["H", 1.0, 0.3333, 0.2449], ["O", 0.3707, 0.1646, 0.7159], ["O", 0.4459, 0.4356, 0.8017], ["O", 0.6739, 0.9665, 0.6021], ["O", 0.7749, 0.9807, 0.9184], ["Si", 0.426, 0.8191, 0.9011], ["O", 0.6294, 0.5029, 0.6481], ["O", 0.0254, 0.6659, 0.8815], ["O", 0.2095, 0.6336, 0.6615], ["O", 0.6538, 0.722, 0.6247], ["O", 0.5088, 0.9649, 0.8847], ["O", 0.1723, 0.9591, 0.8636], ["Ti", 0.4984, 0.1092, 0.7136], ["Si", 0.2979, 0.5222, 0.8794], ["O", 0.6701, 0.6961, 0.9222], ["Si", 0.866, 0.0474, 0.7127], ["O", 0.1279, 0.8808, 0.6901], ["Si", 0.6408, 0.5655, 0.9414], ["Ti", 0.1948, 0.6892, 0.6241], ["O", 0.4193, 0.9313, 0.6972], ["Si", 0.2013, 0.105, 0.9448], ["O", 0.7393, 0.0231, 0.6918], ["Si", 0.5337, 0.5647, 0.6343], ["O", 0.9597, 0.6953, 0.7878], ["O", 0.7982, 0.0934, 0.8627], ["Si", 0.2079, 0.8535, 0.9342], ["O", 0.6774, 0.1388, 0.6413], ["O", 0.4908, 0.4726, 0.7083], ["O", 0.5357, 0.8744, 0.6512], ["O", 0.6168, 0.4316, 0.9235], ["O", 0.1171, 0.681, 0.8264], ["O", 0.646, 0.3629, 0.6049], ["O", 0.5116, 0.8144, 0.9276], ["O", 0.8977, 0.8969, 0.6022], ["O", 0.8916, 0.8934, 0.8778], ["O", 0.2326, 0.0043, 0.9255], ["O", 0.6915, 0.2168, 0.9168], ["O", 0.1639, 0.2903, 0.6083], ["Si", 0.6658, 0.8353, 0.9329], ["Ti", 0.6207, 0.0497, 0.8551], ["O", 0.8629, 0.4753, 0.9262], ["O", 0.3391, 0.1895, 0.8343], ["Ti", 0.9411, 0.8153, 0.6891], ["O", 0.559, 0.9053, 0.8319], ["O", 0.3758, 0.6557, 0.6993], ["Si", 0.7216, 0.3679, 0.8323], ["O", 0.2686, 0.8672, 0.6498], ["O", 0.5702, 0.7009, 0.8047], ["O", 0.1646, 0.0511, 0.6375], ["Ti", 0.0434, 0.5621, 0.8557], ["Ti", 0.0026, 0.8151, 0.8724], ["O", 0.3627, 0.2905, 0.6603], ["O", 0.1853, 0.2099, 0.9245], ["O", 0.5225, 0.5276, 0.9635], ["O", 0.999, 0.1914, 0.7034], ["O", 0.1724, 0.3792, 0.9616], ["Ti", 0.511, 0.6368, 0.7204], ["Si", 0.6389, 0.8663, 0.8088], ["Si", 0.7298, 0.4728, 0.6278], ["Si", 0.157, 0.3384, 0.9295], ["Si", 0.6447, 0.9795, 0.7498], ["Ti", 0.5753, 0.8641, 0.6877], ["O", 0.8208, 0.4195, 0.6441], ["O", 0.9996, 0.2873, 0.9185], ["O", 0.5916, 0.2585, 0.6913], ["Si", 0.0484, 0.771, 0.8146], ["O", 0.1361, 0.6761, 0.7153], ["O", 0.3354, 0.1892, 0.9644], ["O", 0.0371, 0.7552, 0.9315], ["Si", 0.5873, 0.9876, 0.6267], ["O", 0.4605, 0.9946, 0.6094], ["O", 0.6189, 0.4249, 0.8432], ["O", 0.3543, 0.1698, 0.6049], ["O", 0.4819, 0.5895, 0.7563], ["Si", 0.2967, 0.5601, 0.6728], ["Si", 0.8224, 0.778, 0.6243], ["Si", 0.82, 0.5493, 0.7795], ["O", 0.8624, 0.5049, 0.7511], ["O", 0.3972, 0.6911, 0.8812], ["Ti", 0.8912, 0.0044, 0.8506], ["O", 0.4148, 0.5653, 0.653], ["Ti", 0.2657, 0.2367, 0.6277], ["O", 0.9501, 0.4019, 0.7012], ["O", 0.258, 0.8536, 0.9653], ["O", 0.8241, 0.6338, 0.6117], ["O", 0.4555, 0.4686, 0.6082], ["Ti", 0.9524, 0.5487, 0.7184], ["O", 0.8115, 0.0555, 0.7427], ["O", 0.8213, 0.1609, 0.9625], ["O", 0.1655, 0.8335, 0.6035], ["O", 0.059, 0.0135, 0.9626], ["O", 0.157, 0.9389, 0.8111], ["O", 0.1527, 0.4891, 0.865], ["O", 0.9435, 0.275, 0.6556], ["O", 0.6373, 0.742, 0.6921], ["Ti", 0.2358, 0.8015, 0.6877], ["O", 0.6729, 0.3182, 0.9641], ["Ti", 0.4396, 0.3787, 0.8365], ["O", 0.694, 0.5832, 0.7762], ["Si", 0.8278, 0.2775, 0.6358], ["O", 0.799, 0.6224, 0.9596], ["O", 0.7698, 0.4226, 0.8012], ["Si", 0.0147, 0.3196, 0.6852], ["O", 0.0465, 0.5557, 0.6077], ["O", 0.1835, 0.4039, 0.6808], ["O", 0.5866, 0.0863, 0.743], ["O", 0.8748, 0.6372, 0.7002], ["O", 0.5638, 0.8424, 0.7302], ["Si", 0.5481, 0.5758, 0.7846], ["Si", 0.188, 0.0505, 0.8361], ["O", 0.8903, 0.81, 0.6537], ["Ti", 0.457, 0.3128, 0.6916], ["O", 0.0174, 0.5879, 0.9695], ["Si", 0.9341, 0.6083, 0.9455], ["O", 0.3311, 0.6885, 0.6063], ["O", 0.7968, 0.923, 0.8196], ["O", 0.0712, 0.0993, 0.8384], ["O", 0.6358, 0.1996, 0.8362], ["O", 0.2812, 0.7993, 0.9133], ["O", 0.3731, 0.4543, 0.8615], ["O", 0.6287, 0.9391, 0.7813], ["O", 0.8647, 0.4282, 0.8496], ["O", 0.9073, 0.9265, 0.711], ["Si", 0.7014, 0.3497, 0.9322], ["O", 0.938, 0.7602, 0.8382], ["Ti", 0.2749, 0.9864, 0.6242], ["Ti", 0.821, 0.16, 0.9267], ["O", 0.8641, 0.2749, 0.6042], ["O", 0.2675, 0.4665, 0.9107], ["O", 0.6963, 0.843, 0.9647]]}, "definitions": "The barrier for holes is the channel's valence edge less the insulator's, and that for electrons is the insulator's conduction edge less the channel's. By our own rule, the glass's valence edge passes over one filled level for every 20 anions, which in oxides usually puts it 0.2 to 0.7 eV under the highest, and with nitrogen can put it further. Its conduction edge passes over up to as many empty levels that are spread over fewer than ten atoms.", "run_times": ["r²SCAN and HSE06 on the channel's crystal (4 atoms): 11 s on 16 vCPUs (Intel Xeon).", "melt, quench and vibrations of the glass with PET-MAD, 6 runs (111 atoms): 844 to 1,694 s each on 4 vCPUs (AMD EPYC, Intel Xeon).", "r²SCAN relaxation of the glass in the DFT code, 6 runs (111 atoms): 128 to 650 s each on 16 vCPUs (AMD EPYC).", "levels of the glass in the DFT code, once with HSE06 and twice with dielectric-dependent PBE0, 6 runs (111 atoms): 292 to 588 s each on 16 vCPUs (AMD EPYC, Intel Xeon).", "melt and quench of the insulator on the channel with PET-MAD, 10 runs (297 atoms): 1,269 to 1,766 s each on 16 vCPUs (AMD EPYC).", "r²SCAN relaxation of the stack in the DFT code, 10 runs (387 atoms): 393 to 1,180 s each on 16 vCPUs (AMD EPYC, Intel Xeon)."]}